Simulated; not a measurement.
{"material": "PdIn", "family": "compounds of solder joints and wire bonds", "design": {"compound": "PdIn", "pad": "Pd", "solder": "In"}, "formula": "PdIn", "started_from": "a structure of the plain compound from a list of calculated crystals, which a learned potential may have relaxed", "space_group_of_that_start": "Pm-3m", "method": "r²SCAN, at 0 K, with the cell and atoms relaxed and without spin–orbit coupling", "check_against_measurements": {"summary": "For plain compounds the change of volume passed its check against diffraction, where differences between two missed by 1.6 percentage points (root mean square, 106 crystals), or 2.1 for those of Fe and Co (19). Differences in the heat missed calorimetry's by 11 kJ for each mole of atoms on 44 crystals, and by 9 on 8 of Fe and Co. Young's modulus was compared with measurements on 15, one of them calculated in another structure, while Fe₃Al, tried later, gave no value. The energy above rivals is unchecked.", "properties": {"change of volume": {"bar": "met", "least_change_taken_as_resolved": "2.2 percentage points"}, "heat of reaction": {"bar": "missed, with an error in a change of 11 kJ for each mole of atoms, against a bar of 8 and 27 for predicting no change", "least_change_taken_as_resolved": "11.1 kJ/mol of atoms"}, "Young's modulus": {"bar": "missed, with an error in a ratio of a factor of 1.33, against a bar of 1.22 and 1.58 for predicting no change", "least_change_taken_as_resolved": "34%"}}}, "warnings": "The compound is in the lowest of the ordered structures that were tried, which isn't always the one that is known, and it may form only when hot or under pressure. Most measured compounds of Cu, Ni, Fe and Co give out more heat than is calculated, so a positive heat needn't mean that one doesn't form. The rivals are the elements and a list of binary compounds, calculated in the same way, with no solid solutions or ternary compounds. Phonons aren't tested.", "volume_change_on_forming_from_the_solid_elements_percent": -15.39, "heat_of_formation_kJ_per_mole_of_atoms": -55.25, "energy_above_its_rivals_kJ_per_mole_of_atoms": 0.07, "rivals_lowest_mixture_by_shares_of_the_atoms": {"Pd2In3": 0.556, "Pd5In3": 0.444}, "largest_move_of_an_atom_on_relaxing_angstrom": 0.0, "largest_strain_of_the_cells_shape_percent": 0.0, "passes_the_test_of_stability": true, "test_of_stability": "On relaxing, no atom moves by over 0.6 Å and the cell's shape strains by at most 12%. The crystal also lies at most 5 kJ for each mole of atoms above its rivals, or, if the compound without additives already lies above its own rivals, at most 5 kJ more than that.", "volume_cubic_angstrom_per_atom": 17.428, "density_g_per_cm3": 10.54, "structure_before_relaxing": {"cell_angstrom": [[3.308, 0.0, 0.0], [0.0, 3.308, 0.0], [0.0, 0.0, 3.308]], "symbols": ["In", "Pd"], "fractional_positions": [[0.0, 0.0, 0.0], [0.5, 0.5, 0.5]]}, "structure_after_relaxing": {"cell_angstrom": [[3.2666, 0.0, 0.0], [0.0, 3.2666, 0.0], [0.0, 0.0, 3.2666]], "symbols": ["In", "Pd"], "fractional_positions": [[0.0, 0.0, 0.0], [0.5, 0.5, 0.5]]}, "hill_moduli_GPa": {"young": 91.4, "bulk": 133.7, "shear": 33.0}, "elastic_constants_in_the_relaxed_structures_axes_GPa": [[152.6, 124.3, 124.3, 0.0, 0.0, 0.0], [124.3, 152.6, 124.3, 0.0, 0.0, 0.0], [124.3, 124.3, 152.6, 0.0, 0.0, 0.0], [0.0, 0.0, 0.0, 57.4, 0.0, 0.0], [0.0, 0.0, 0.0, 0.0, 57.4, 0.0], [0.0, 0.0, 0.0, 0.0, 0.0, 57.4]], "elasticity": "Voigt order xx, yy, zz, yz, xz, xy, with engineering shears, from stresses under strains of about 1% with the atoms relaxed. The moduli are Hill's means for random grains.", "run_times": ["r²SCAN relaxation of the cell, 2 runs (2 atoms): 12 s each on 4 vCPUs (Intel Xeon).", "r²SCAN relaxation in a strained cell, 3 runs (2 atoms): 24 to 36 s each on 4 vCPUs (Intel Xeon).", "r²SCAN bands in the DFT code (2 atoms): 5 s on 16 vCPUs (AMD EPYC)."]}